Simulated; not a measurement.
{"material": "TiSb on AlN(0001)", "family": "contacts to nitride semiconductors", "design": {"semiconductor": "AlN", "face": "(0001)", "contact": "TiSb"}, "name": "TiSb on AlN(0001)", "semiconductor": "AlN", "semiconductor_face": "(0001)", "contact": "TiSb", "contact_structure": "relaxed from COD 1531830", "contact_space_group": "P6_3/mmc", "spin": "none, so any magnetic order is left out", "terminating_element": null, "segregated_element": null, "method": "Periodic cells of alternating semiconductor and contact, each with two interfaces and its own orientation of the contact, which takes the strain. The learned potential PET-MAD chose each cell's endings and arrangement. Our DFT code then relaxed all but the semiconductor's middle in r²SCAN (PAW, 480 eV). A barrier joins r²SCAN's Fermi level to the bulk's HSE06 band edges through the electrostatic potential in that middle, with spin–orbit coupling in the valence edge. It is the named face's, and the interface energy is the mean of that face's and the opposite one's. The interface energy is against the bulk semiconductor and the strained contact, whose strain energy is the learned potential's, at the chemical potentials given, which are in the middle of any range that is left free, and against the pure element for any added atoms. That with no reservoir has each cell at the potentials that favour it least, of those that the two crystals allow. A relaxation has settled once its forces are under 0.12 eV/Å and the next step promises under 0.03 eV, or once they are under 0.35 eV/Å and two steps have gained under 0.03 eV.", "check_against_measurements": {"summary": "This method failed its comparison with measurements on such contacts. Against published electron barriers of 13 contacts on GaN and AlN, it was 1.16 eV off (root mean square), though studies of n-type and p-type layers differ by more than that among themselves. Within one study, the difference between two contacts was 1.00 eV off, which is worse than the 0.42 eV of predicting none. AlGaN₂, BN, most compounds and interface energies are unchecked. That comparison came before the search was made to favour stoichiometric faces, and a rerun of most of its cases was still worse than predicting none. The calculated gaps of GaN and AlN are 3.15 and 5.61 eV, against a measured 3.43 (Liu et al., MRS Proceedings) and 6.02 (Physical Review B 82, 075208, 2010). So these values are this method's, and aren't known to be a real contact's.", "properties": {}}, "notes": ["with one cell, the barrier is that of the arrangement found, and another search could give a different one", "on this polar face the barrier is rough, as the potential's slope in the semiconductor's middle is followed in a straight line to the face", "every interface is clean and at 0 K; the search lets the outer 3 to 4 Å of each crystal mix, which for a reactive metal can take up most or all of the contact, as that may be only 11 Å thick", "the search is short and can miss the lowest arrangement, and the barriers have no image lowering or band bending", "the k-mesh is shifted to leave out the zone's centre, so states at a band's very edge aren't sampled; a negative barrier means that the Fermi level lies in the band, and its size is rough", "VASP supplied the band edges' small steps from the k-mesh to the true extrema, and the spin–orbit shift", "in choosing the cells, any more or less N than a stoichiometric face has was priced at whichever end of the semiconductor's range of chemical potentials favours it least", "the search could add or remove outer atoms, so the element that meets the contact needn't be the one that usually ends this face"], "electron_barrier_eV": 1.94, "hole_barrier_eV": 3.67, "hse06_band_gap_eV": 5.61, "interface_energy_J_per_m2": 1.77, "interface_energy_with_no_reservoir_J_per_m2": 1.85, "values_are": "means over the cells", "cells_without_a_result": 0, "barrier_standard_error_eV": 0.27, "barrier_standard_error_is": "from the 0.27 eV by which such a contact's cells usually scatter", "chemical_potentials_against_the_elements_eV": {"Al": -1.63, "N": -1.63, "Ti": -0.58, "Sb": -0.58}, "cells": [{"contact_face": "(0001)", "contact_strains_percent": [1.3, 1.3], "area_angstrom2": 58.5, "formula": "Al63N63Sb24Ti25", "electron_barrier_eV": 1.94, "hole_barrier_eV": 3.67, "interface_energy_J_per_m2": 1.77, "rough_electron_barrier_at_the_opposite_face_eV": 1.7, "k_mesh": [4, 4, 1], "largest_force_eV_per_angstrom": 0.119, "relaxation_settled": true, "thickest_mixed_layer_angstrom": 0.0, "contact_atoms": 49, "contact_atoms_over_3.6_angstrom_from_the_semiconductors": 37, "structure_from_the_learned_potential": {"lattice_angstrom": [[-1.553, 8.069, 0.0], [-6.212, -5.38, 0.0], [1.995, -1.86, 41.39]], "species": ["Ti", "Ti", "Ti", "Ti", "Sb", "Sb", "Sb", "Sb", "Ti", "Ti", "Ti", "Ti", "Ti", "N", "N", "N", "N", "N", "N", "N", "Al", "Al", "Al", "Al", "Al", "Al", "Al", "N", "N", "N", "N", "N", "N", "N", "Al", "Al", "Al", "Al", "Al", "Al", "Al", "N", "N", "N", "N", "N", "N", "N", "Al", "Al", "Al", "Al", "Al", "Al", "Al", "N", "N", "N", "N", "N", "N", "N", "Al", "Al", "Al", "Al", "Al", "Al", "Al", "N", "N", "N", "N", "N", "N", "N", "Al", "Al", "Al", "Al", "Al", "Al", "Al", "N", "N", "N", "N", "N", "N", "N", "Al", "Al", "Al", "Al", "Al", "Al", "Al", "N", "N", "N", "N", "N", "N", "N", "Al", "Al", "Al", "Al", "Al", "Al", "Al", "N", "N", "N", "N", "N", "N", "N", "Al", "Al", "Al", "Al", "Al", "Al", "Al", "N", "N", "N", "N", "N", "N", "N", "Al", "Al", "Al", "Al", "Al", "Al", "Al", "Sb", "Sb", "Sb", "Sb", "Ti", "Ti", "Ti", "Ti", "Sb", "Sb", "Sb", "Sb", "Ti", "Ti", "Ti", "Ti", "Sb", "Sb", "Sb", "Sb", "Ti", "Ti", "Ti", "Ti", "Sb", "Sb", "Sb", "Sb", "Ti", "Ti", "Ti", "Ti", "Sb", "Sb", "Sb", "Sb"], "cartesian_positions_angstrom": [[-3.373, 0.253, -14.948], [-7.292, 1.691, -14.973], [-0.585, 2.388, -15.032], [-4.469, 3.811, -14.888], [-1.908, 4.605, -13.909], [-4.485, -2.184, -13.862], [-5.068, 1.614, -13.23], [-1.177, 0.449, -13.141], [-6.255, 3.752, -11.954], [-6.451, -1.871, -11.864], [-1.472, 6.324, -11.852], [-2.862, -1.577, -11.829], [-3.279, 3.636, -11.827], [-3.12, 5.409, -10.396], [-1.591, 2.754, -10.377], [-4.723, -2.688, -10.369], [-6.291, -0.044, -10.348], [-7.631, 2.646, -10.289], [-4.609, 2.803, -10.28], [-3.095, -0.12, -10.293], [-3.101, 1.715, -9.751], [-6.267, -3.631, -9.673], [-4.709, -0.881, -9.682], [-6.098, 1.772, -9.657], [-1.482, -0.839, -9.625], [-4.705, 4.55, -9.599], [-1.598, 4.5, -9.59], [-3.098, 1.776, -7.851], [-6.227, -3.591, -7.81], [-4.681, -0.902, -7.806], [-6.177, 1.778, -7.787], [-1.528, -0.898, -7.778], [-4.666, 4.514, -7.758], [-1.578, 4.486, -7.754], [-3.112, -0.006, -7.188], [-4.636, 2.687, -7.179], [-1.569, 2.674, -7.17], [-7.737, 2.685, -7.166], [-4.683, -2.681, -7.158], [-6.213, -0.002, -7.15], [-3.114, 5.394, -7.126], [-4.667, -2.69, -5.285], [-6.213, -0.003, -5.279], [-3.108, -0.001, -5.302], [-4.651, 2.69, -5.296], [0.007, 0.0, -5.289], [-1.558, 2.684, -5.293], [-3.108, 5.382, -5.265], [-6.215, -3.588, -4.665], [-1.553, 4.479, -4.663], [-4.658, -0.896, -4.666], [-6.206, 1.793, -4.668], [-1.552, -0.891, -4.666], [-3.108, 1.79, -4.668], [-4.663, 4.482, -4.666], [-6.212, -3.586, -2.781], [-1.553, 4.483, -2.781], [-4.659, -0.897, -2.781], [-6.212, 1.793, -2.781], [-1.553, -0.897, -2.781], [-3.106, 1.793, -2.781], [-4.659, 4.483, -2.781], [-4.659, -2.69, -2.193], [-6.212, 0.0, -2.193], [-3.106, 0.0, -2.193], [-4.659, 2.69, -2.193], [0.0, 0.0, -2.193], [-1.553, 2.69, -2.193], [-3.106, 5.38, -2.193], [-4.659, -2.69, -0.294], [-6.212, 0.0, -0.294], [-3.106, 0.0, -0.294], [-4.659, 2.69, -0.294], [0.0, 0.0, -0.294], [-1.553, 2.69, -0.294], [-3.106, 5.38, -0.294], [-6.212, -3.586, 0.294], [-1.553, 4.483, 0.294], [-4.659, -0.897, 0.294], [-6.212, 1.793, 0.294], [-1.553, -0.897, 0.294], [-3.106, 1.793, 0.294], [-4.659, 4.483, 0.294], [-6.212, -3.586, 2.193], [-1.553, 4.483, 2.193], [-4.659, -0.897, 2.193], [-6.212, 1.793, 2.193], [-1.553, -0.897, 2.193], [-3.106, 1.793, 2.193], [-4.659, 4.483, 2.193], [-4.659, -2.69, 2.781], [-6.212, 0.0, 2.781], [-3.106, 0.0, 2.781], [-4.659, 2.69, 2.781], [0.0, 0.0, 2.781], [-1.553, 2.69, 2.781], [-3.106, 5.38, 2.781], [-4.661, -2.688, 4.695], [-6.212, -0.004, 4.692], [-3.106, -0.0, 4.689], [-4.656, 2.692, 4.697], [0.0, -0.002, 4.698], [-1.556, 2.692, 4.694], [-3.103, 5.38, 4.692], [-6.218, -3.585, 5.252], [-1.553, 4.484, 5.264], [-4.657, -0.892, 5.257], [-6.208, 1.787, 5.251], [-1.558, -0.897, 5.257], [-3.104, 1.789, 5.257], [-4.656, 4.49, 5.251], [-6.227, -3.592, 7.174], [-6.194, 1.78, 7.174], [-4.656, 4.506, 7.173], [-4.653, -0.892, 7.18], [-3.104, 1.786, 7.182], [-1.56, -0.893, 7.18], [-1.553, 4.485, 7.198], [-7.754, 2.673, 7.69], [-4.677, -2.686, 7.701], [-4.648, 2.711, 7.693], [-3.103, 5.394, 7.744], [-1.565, 2.688, 7.739], [-6.2, -0.011, 7.743], [-3.107, -0.001, 7.756], [-7.715, 2.637, 9.602], [-4.729, -2.7, 9.619], [-4.635, 2.766, 9.606], [-3.103, 5.413, 9.695], [-6.183, -0.019, 9.695], [-1.584, 2.676, 9.689], [-3.108, -0.002, 9.719], [-4.693, 4.553, 10.182], [-6.139, 1.793, 10.152], [-6.251, -3.646, 10.161], [-1.553, 4.483, 10.262], [-1.522, -0.867, 10.278], [-4.648, -0.935, 10.306], [-3.147, 1.805, 10.271], [-3.725, -2.316, 12.682], [-0.791, 0.583, 12.614], [-4.762, 1.677, 12.609], [-1.56, 4.442, 12.933], [-2.506, 2.102, 14.18], [-3.022, 6.476, 14.178], [-5.3, -0.525, 14.177], [-6.229, 3.487, 14.19], [-3.88, 4.07, 15.639], [-6.93, 1.314, 15.826], [-6.257, -2.747, 15.648], [-3.098, -0.02, 15.898], [-5.521, -0.654, 17.282], [-2.294, 2.419, 17.262], [-6.154, 3.722, 17.253], [-3.09, 6.103, 17.286], [-4.666, 1.753, 18.631], [-1.55, 4.45, 18.973], [-3.866, -2.272, 18.922], [-0.78, 0.433, 18.645], [-5.343, -0.287, 20.321], [-2.409, 2.022, 20.294], [-6.266, 3.372, 20.285], [-3.043, 6.452, 20.324], [-3.09, -0.014, 22.011], [-6.202, -2.702, 21.643], [-3.882, 4.027, 21.661], [-6.971, 1.331, 21.989], [-5.496, -0.678, 23.354], [-2.24, 2.449, 23.313], [-6.164, 3.778, 23.346], [-3.144, 6.042, 23.366], [-4.639, 1.771, 24.645], [-1.518, 4.436, 25.043], [-3.861, -2.27, 25.03], [-0.834, 0.426, 24.694]]}, "structure_relaxed_in_r2scan": {"lattice_angstrom": [[-1.553, 8.069, 0.0], [-6.212, -5.38, 0.0], [1.982, -1.797, 41.442]], "species": ["Ti", "Ti", "Ti", "Ti", "Sb", "Sb", "Sb", "Sb", "Ti", "Ti", "Ti", "Ti", "Ti", "N", "N", "N", "N", "N", "N", "N", "Al", "Al", "Al", "Al", "Al", "Al", "Al", "N", "N", "N", "N", "N", "N", "N", "Al", "Al", "Al", "Al", "Al", "Al", "Al", "N", "N", "N", "N", "N", "N", "N", "Al", "Al", "Al", "Al", "Al", "Al", "Al", "N", "N", "N", "N", "N", "N", "N", "Al", "Al", "Al", "Al", "Al", "Al", "Al", "N", "N", "N", "N", "N", "N", "N", "Al", "Al", "Al", "Al", "Al", "Al", "Al", "N", "N", "N", "N", "N", "N", "N", "Al", "Al", "Al", "Al", "Al", "Al", "Al", "N", "N", "N", "N", "N", "N", "N", "Al", "Al", "Al", "Al", "Al", "Al", "Al", "N", "N", "N", "N", "N", "N", "N", "Al", "Al", "Al", "Al", "Al", "Al", "Al", "N", "N", "N", "N", "N", "N", "N", "Al", "Al", "Al", "Al", "Al", "Al", "Al", "Sb", "Sb", "Sb", "Sb", "Ti", "Ti", "Ti", "Ti", "Sb", "Sb", "Sb", "Sb", "Ti", "Ti", "Ti", "Ti", "Sb", "Sb", "Sb", "Sb", "Ti", "Ti", "Ti", "Ti", "Sb", "Sb", "Sb", "Sb", "Ti", "Ti", "Ti", "Ti", "Sb", "Sb", "Sb", "Sb"], "cartesian_positions_angstrom": [[-3.428, 0.162, -14.926], [-7.296, 1.58, -14.98], [-0.556, 2.336, -15.007], [-4.453, 3.827, -14.88], [-1.893, 4.537, -13.912], [-4.483, -2.21, -13.835], [-5.086, 1.648, -13.254], [-1.204, 0.327, -13.198], [-6.28, 3.732, -11.914], [-6.464, -1.853, -11.84], [-1.509, 6.267, -11.808], [-2.845, -1.657, -11.814], [-3.292, 3.738, -11.786], [-3.11, 5.411, -10.276], [-1.586, 2.754, -10.317], [-4.716, -2.686, -10.306], [-6.288, -0.046, -10.286], [-7.641, 2.656, -10.246], [-4.627, 2.795, -10.225], [-3.098, -0.101, -10.222], [-3.109, 1.729, -9.756], [-6.267, -3.621, -9.683], [-4.699, -0.882, -9.678], [-6.11, 1.775, -9.663], [-1.49, -0.832, -9.629], [-4.708, 4.545, -9.599], [-1.596, 4.496, -9.572], [-3.098, 1.784, -7.811], [-6.225, -3.59, -7.781], [-4.682, -0.902, -7.768], [-6.181, 1.778, -7.758], [-1.525, -0.896, -7.744], [-4.669, 4.515, -7.729], [-1.573, 4.483, -7.712], [-3.108, -0.004, -7.205], [-4.637, 2.691, -7.192], [-1.566, 2.672, -7.172], [-7.736, 2.687, -7.176], [-4.684, -2.681, -7.164], [-6.211, -0.001, -7.154], [-3.114, 5.396, -7.135], [-4.668, -2.689, -5.268], [-6.212, -0.001, -5.261], [-3.107, 0.0, -5.29], [-4.651, 2.691, -5.283], [0.009, 0.002, -5.275], [-1.556, 2.684, -5.274], [-3.108, 5.384, -5.251], [-6.214, -3.588, -4.676], [-1.554, 4.48, -4.677], [-4.656, -0.895, -4.68], [-6.205, 1.795, -4.681], [-1.552, -0.889, -4.682], [-3.108, 1.789, -4.681], [-4.663, 4.483, -4.68], [-6.212, -3.586, -2.781], [-1.553, 4.483, -2.781], [-4.659, -0.897, -2.781], [-6.212, 1.793, -2.781], [-1.553, -0.897, -2.781], [-3.106, 1.793, -2.781], [-4.659, 4.483, -2.781], [-4.659, -2.69, -2.193], [-6.212, 0.0, -2.193], [-3.106, 0.0, -2.193], [-4.659, 2.69, -2.193], [0.0, 0.0, -2.193], [-1.553, 2.69, -2.193], [-3.106, 5.38, -2.193], [-4.659, -2.69, -0.294], [-6.212, 0.0, -0.294], [-3.106, 0.0, -0.294], [-4.659, 2.69, -0.294], [0.0, 0.0, -0.294], [-1.553, 2.69, -0.294], [-3.106, 5.38, -0.294], [-6.212, -3.586, 0.294], [-1.553, 4.483, 0.294], [-4.659, -0.897, 0.294], [-6.212, 1.793, 0.294], [-1.553, -0.897, 0.294], [-3.106, 1.793, 0.294], [-4.659, 4.483, 0.294], [-6.212, -3.586, 2.193], [-1.553, 4.483, 2.193], [-4.659, -0.897, 2.193], [-6.212, 1.793, 2.193], [-1.553, -0.897, 2.193], [-3.106, 1.793, 2.193], [-4.659, 4.483, 2.193], [-4.659, -2.69, 2.781], [-6.212, 0.0, 2.781], [-3.106, 0.0, 2.781], [-4.659, 2.69, 2.781], [0.0, 0.0, 2.781], [-1.553, 2.69, 2.781], [-3.106, 5.38, 2.781], [-4.662, -2.689, 4.681], [-6.212, -0.004, 4.68], [-3.106, 0.0, 4.677], [-4.656, 2.693, 4.68], [0.002, -0.004, 4.681], [-1.556, 2.692, 4.68], [-3.102, 5.381, 4.681], [-6.219, -3.589, 5.265], [-1.552, 4.483, 5.281], [-4.656, -0.894, 5.272], [-6.206, 1.788, 5.266], [-1.556, -0.896, 5.272], [-3.105, 1.79, 5.272], [-4.657, 4.49, 5.265], [-6.232, -3.6, 7.16], [-6.191, 1.782, 7.162], [-4.659, 4.506, 7.161], [-4.652, -0.898, 7.172], [-3.11, 1.788, 7.172], [-1.556, -0.89, 7.172], [-1.552, 4.483, 7.193], [-7.747, 2.668, 7.738], [-4.686, -2.695, 7.737], [-4.649, 2.715, 7.739], [-3.106, 5.397, 7.775], [-1.567, 2.68, 7.776], [-6.196, -0.008, 7.776], [-3.106, 0.0, 7.789], [-7.701, 2.624, 9.625], [-4.747, -2.713, 9.623], [-4.633, 2.777, 9.627], [-3.105, 5.42, 9.69], [-6.174, -0.02, 9.692], [-1.589, 2.667, 9.691], [-3.106, -0.0, 9.713], [-4.698, 4.566, 10.229], [-6.119, 1.786, 10.232], [-6.264, -3.663, 10.231], [-1.552, 4.482, 10.253], [-1.522, -0.856, 10.324], [-4.638, -0.946, 10.327], [-3.156, 1.799, 10.33], [-3.712, -2.291, 12.641], [-0.832, 0.609, 12.64], [-4.784, 1.658, 12.65], [-1.556, 4.474, 12.87], [-2.474, 2.208, 14.23], [-3.058, 6.395, 14.243], [-5.346, -0.58, 14.23], [-6.225, 3.586, 14.224], [-3.906, 4.077, 15.744], [-6.937, 1.326, 15.738], [-6.252, -2.735, 15.749], [-3.108, -0.007, 15.815], [-5.459, -0.489, 17.25], [-2.356, 2.262, 17.25], [-6.221, 3.569, 17.248], [-3.068, 6.269, 17.247], [-4.67, 1.778, 18.789], [-1.555, 4.475, 18.822], [-3.878, -2.253, 18.79], [-0.784, 0.448, 18.794], [-5.42, -0.448, 20.335], [-2.351, 2.22, 20.33], [-6.218, 3.566, 20.331], [-3.114, 6.284, 20.334], [-3.098, -0.005, 21.894], [-6.216, -2.701, 21.803], [-3.896, 4.03, 21.823], [-6.993, 1.336, 21.877], [-5.463, -0.533, 23.381], [-2.294, 2.331, 23.36], [-6.225, 3.637, 23.388], [-3.11, 6.2, 23.399], [-4.64, 1.79, 24.751], [-1.536, 4.453, 25.025], [-3.878, -2.274, 24.993], [-0.833, 0.455, 24.824]]}}], "notes_on_the_results": {"notes": ["the search could add or remove atoms at the chemical potentials given, as if from a reservoir, and the interface energy includes what that gained; had the two crystals been their only source, with pure elements left over, the same cells would give 1.85 J/m², or less if those elements reacted in turn"]}, "run_times": ["structure search with the learned potential PET-MAD (175 atoms): 801 s on 16 vCPUs (AMD EPYC).", "r²SCAN relaxation in our DFT code (175 atoms): 315 s on 16 vCPUs (Intel Xeon).", "r²SCAN single point in our DFT code (175 atoms): 1,396 s on 16 vCPUs (Intel Xeon)."]}